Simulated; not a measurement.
{"formula": "NiRu3P4", "space_group": "Pm", "property": "relaxed structure and formation energy", "method": {"name": "r²SCAN", "program": "dft", "known_error": "On compounds other than oxides and halides in our tests, it missed measured formation enthalpies by 0.06 eV per atom and volumes by 1.6% on average. Its competing phases and elements may have used any of our builds. Put on one zero, their energies agreed within 0.13 meV per atom in nine of ten, but about one magnetic run in fifty ended in another state."}, "notes": ["A learned potential took the relaxation's first steps, and DFT finished it. No distortion of lower symmetry was looked for, except any that an order of spins or orbitals brings, so the crystal may be unstable against one.", "The hull is built from a list of measured and predicted phases of these elements, in the same method. Most of those were relaxed by a learned potential and then loosely by DFT, which in a few left the potential's cell as it was.", "In our tests the cohesive energies of 22 transition metals missed by 0.4 eV per atom on average, and a compound carries its elements' errors in proportion.", "The states at the Fermi level are averaged over about 0.1 eV.", "A label such as Ru1 counts that element's sites, in the structure's order.", "The formation energy is relative to ferromagnetic fcc Ni, hcp Ru and black P (measured enthalpies usually start from red P or else from white P, which lies higher).", "Our list of phases has no other structure of this formula, so none was compared."], "values": {"formation_energy_eV_per_atom": -0.589, "energy_above_hull_meV_per_atom": 50, "cohesive_energy_eV_per_atom": 5.22, "band_gap_eV": 0.0, "states_at_fermi_level_per_eV_per_atom": 0.27, "unenhanced_sommerfeld_coefficient_mJ_per_K2_per_mol_of_atoms": 0.64, "density_g_per_cm3": 7.59, "volume_Å3_per_atom": 13.29, "magnetic_order": "none", "dimensions_of_bonding": 3, "is_polar": true, "nearest_neighbours_Å": {"Ru–P": 2.29, "Ni–P": 2.3}, "neighbours": {"Ni": "6 P at 2.30 to 2.56 Å and 4 Ru (2 at 2.70 and 2 at 2.94 Å) [NiP₆ octahedron, uneven bonds, angles 73 to 104°]", "Ru1 and Ru3": "6 P at 2.29 to 2.51 Å, 2 Ni at 2.70 to 2.94 Å and 2 Ru at 2.73 to 2.93 Å [RuP₆ octahedron, angles 71 to 107°]", "Ru2": "6 P at 2.31 to 2.46 Å and 4 Ru (1 at 2.73, 1 at 2.74 and 2 at 2.93 Å) [RuP₆ octahedron, angles 70 to 107°]", "P1": "1 Ni at 2.31 Å, 5 Ru (2 at 2.37, 1 at 2.42 and 2 at 2.48 Å) and 2 P at 2.77 Å", "P2": "5 Ru (1 at 2.34, 2 at 2.37 and 2 at 2.45 Å) and 1 Ni at 2.44 Å", "P3": "2 Ni at 2.30 Å and 4 Ru (1 at 2.31, 1 at 2.49 and 2 at 2.51 Å)", "P4": "4 Ru (1 at 2.29, 2 at 2.31 and 1 at 2.46 Å), 2 Ni at 2.56 Å and 2 P at 2.77 Å"}, "shortest_distances_of_other_pairs_Å": {"Ni–Ni": 3.4}, "lowest_mixture_of_other_formulas": [{"formula": "RuP2", "space_group": "Pnnm", "share_of_atoms": 0.375, "formation_energy_eV_per_atom": -0.69, "structure_is_from": "the Materials Project"}, {"formula": "NiRuP", "space_group": "F-43m", "share_of_atoms": 0.375, "formation_energy_eV_per_atom": -0.594, "structure_is_from": "Alexandria"}, {"formula": "RuP", "space_group": "Pnma", "share_of_atoms": 0.25, "formation_energy_eV_per_atom": -0.631, "structure_is_from": "the Materials Project"}], "energy_above_that_mixture_meV_per_atom": 50}, "structure": {"cell": {"a": 5.313, "b": 3.404, "c": 5.878, "beta": 90.47}, "sites": [["Ni", "1a", 0, 0, 0], ["Ru", "1a", 0.4992, 0, 0.9211], ["Ru", "1b", 0.4846, 0.5, 0.5158], ["Ru", "1b", 0.9851, 0.5, 0.4068], ["P", "1a", 0.2985, 0, 0.2887], ["P", "1a", 0.7941, 0, 0.627], ["P", "1b", 0.1796, 0.5, 0.7933], ["P", "1b", 0.673, 0.5, 0.1354]], "relaxed_in": "r²SCAN", "before_relaxation": {"source": "a guess, made by putting other elements into another crystal's structure, and relaxing or resizing it with learned potentials", "space_group": "Pm", "cell": {"a": 5.33, "b": 3.387, "c": 5.889, "beta": 90.13}, "sites": [["Ni", "1a", 0, 0, 0], ["Ru", "1a", 0.4993, 0, 0.9139], ["Ru", "1b", 0.4833, 0.5, 0.5065], ["Ru", "1b", 0.9839, 0.5, 0.4059], ["P", "1a", 0.3006, 0, 0.2813], ["P", "1a", 0.795, 0, 0.6229], ["P", "1b", 0.1812, 0.5, 0.7871], ["P", "1b", 0.675, 0.5, 0.1323]]}}, "notes_on_the_results": {"notes": ["Through its 6 P, Ni shares faces with 2 Ru, edges with 2 Ni and 4 Ru, and corners with 12 Ru. Through its 6 P, Ru1 shares faces with 2 Ni, edges with 6 Ru, and corners with 4 Ni and 8 Ru (Ru–P–Ru 123 to 134°). Through its 6 P, Ru2 shares faces with 2 Ru, edges with 6 Ru, and corners with 8 Ni and 4 Ru (Ru–P–Ru 128 to 130°). Through its 6 P, Ru3 shares faces with 2 Ru, edges with 4 Ni and 2 Ru, and corners with 12 Ru (Ru–P–Ru 123 to 134°).", "The relaxed crystal is itself among the listed phases, one built by analogy with a form of Fe₃NiP₄.", "No lower state came from starting with parallel or opposed spins.", "Its electrons could fill whole bands, but these overlap the next by at least 1.22 eV."]}, "run_times": {"relaxation_and_ground_state": ["The learned potential PET-OMat, first guess at the structure, which DFT may not use (8 atoms): 8 s on 4 vCPUs (Intel Xeon).", "r²SCAN single point, 6 runs (8 atoms): from 13 s (288 k-points, light settings) to 25 s (288 k-points, spin-polarised, light settings) on 4 vCPUs, summing to 1.9 min.", "r²SCAN single point, 5 runs: from 12 s (8 atoms, 840 k-points) to 17 s (16 atoms, 144 k-points, spin-polarised, light settings) on 16 vCPUs (AMD EPYC), summing to 76 s.", "r²SCAN relaxation (8 atoms, 360 k-points, 6 steps): 12 s on 16 vCPUs (AMD EPYC).", "r²SCAN single point with band energies (8 atoms, 400 k-points, bands at 527 k-points): 14 s on 16 vCPUs (AMD EPYC).", "Together these used 35 vCPU-minutes."]}}